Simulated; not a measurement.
{"formula": "Ru6Al5Ge", "space_group": "Cmmm", "property": "relaxed structure and formation energy", "method": {"name": "r²SCAN", "program": "dft", "known_error": "On alloys and other crystals with few anions or none in our tests, it missed measured formation enthalpies by 0.05 eV per atom and volumes by 1.5% on average. Its competing phases and elements may have used any of our builds. Put on one zero, their energies agreed within 0.13 meV per atom in nine of ten, but about one magnetic run in fifty ended in another state."}, "notes": ["A learned potential took the relaxation's first steps, and DFT finished it. No distortion of lower symmetry was looked for, except any that an order of spins or orbitals brings, so the crystal may be unstable against one.", "The hull is built from a list of measured and predicted phases of these elements, in the same method. Most of those were relaxed by a learned potential and then loosely by DFT, which in a few left the potential's cell as it was.", "In our tests the cohesive energies of 22 transition metals missed by 0.4 eV per atom on average, and a compound carries its elements' errors in proportion.", "The states at the Fermi level are averaged over about 0.1 eV.", "A label such as Ru1 counts that element's sites, in the structure's order.", "The formation energy is relative to hcp Ru, fcc Al and diamond Ge.", "Our list of phases has no other structure of this formula, so none was compared."], "structure": {"cell": {"a": 4.218, "b": 12.655, "c": 5.961}, "sites": [["Ru", "4k", 0, 0, 0.2556], ["Ru", "8n", 0, 0.3354, 0.2505], ["Al", "2b", 0.5, 0, 0], ["Al", "4i", 0, 0.1664, 0], ["Al", "4j", 0, 0.1711, 0.5], ["Ge", "2c", 0.5, 0, 0.5]], "relaxed_in": "r²SCAN", "before_relaxation": {"source": "a calculated one from the Alexandria database", "space_group": "Cmmm", "cell": {"a": 4.256, "b": 12.763, "c": 6.009}, "sites": [["Ru", "4k", 0, 0, 0.2553], ["Ru", "8n", 0, 0.3355, 0.2503], ["Al", "2b", 0.5, 0, 0], ["Al", "4i", 0, 0.1668, 0], ["Al", "4j", 0, 0.1714, 0.5], ["Ge", "2c", 0.5, 0, 0.5]]}}, "values": {"formation_energy_eV_per_atom": -0.664, "energy_above_hull_meV_per_atom": 0, "cohesive_energy_eV_per_atom": 5.63, "band_gap_eV": 0.0, "states_at_fermi_level_per_eV_per_atom": 0.7, "unenhanced_sommerfeld_coefficient_mJ_per_K2_per_mol_of_atoms": 1.65, "density_g_per_cm3": 8.49, "volume_Å3_per_atom": 13.26, "magnetic_order": "none", "dimensions_of_bonding": 3, "is_polar": false, "nearest_neighbours_Å": {"Ru–Al": 2.56, "Ru–Ge": 2.56}, "neighbours": {"Ru1": "2 Ge at 2.56 Å, 6 Al (4 at 2.60 and 2 at 2.61 Å) and 6 Ru (1 at 2.91, 4 at 2.96 and 1 at 3.05 Å)", "Ru2": "7 Al (2 at 2.56, 4 at 2.58 and 1 at 2.61 Å), 1 Ge at 2.56 Å and 6 Ru at 2.96 to 3.02 Å", "Al1": "8 Ru (4 at 2.56 and 4 at 2.60 Å), 2 Ge at 2.98 Å and 4 Al at 2.98 Å", "Al2": "8 Ru (4 at 2.58, 2 at 2.60 and 2 at 2.61 Å) and 6 Al (4 at 2.98 and 2 at 2.99 Å)", "Al3": "8 Ru (2 at 2.56, 4 at 2.58 and 2 at 2.61 Å), 4 Al (2 at 2.90 and 2 at 2.98 Å) and 2 Ge at 3.02 Å", "Ge": "8 Ru at 2.56 Å and 6 Al (2 at 2.98 and 4 at 3.02 Å)"}, "lowest_mixture_of_other_formulas": [{"formula": "RuAl", "space_group": "Pm-3m", "share_of_atoms": 0.5, "formation_energy_eV_per_atom": -0.712, "structure_is_from": "the Materials Project"}, {"formula": "Ru3Al2Ge", "space_group": "Cmmm", "share_of_atoms": 0.5, "formation_energy_eV_per_atom": -0.599, "structure_is_from": "Alexandria"}], "energy_above_that_mixture_meV_per_atom": -8}, "notes_on_the_results": {"notes": ["The relaxed crystal is itself among the listed phases, one from Alexandria.", "No lower state came from starting with parallel or opposed spins."]}, "run_times": {"relaxation_and_ground_state": ["The learned potential PET-MAD, first guess at the structure, which DFT may not use (12 atoms): 13 s on 4 vCPUs (AMD EPYC).", "r²SCAN single point, 9 runs (12 atoms): from 9 s (192 k-points, light settings) to 26 s (192 k-points, spin-polarised, light settings) on 4 vCPUs (AMD EPYC), summing to 2.6 min.", "r²SCAN single point, 2 runs (spin-polarised, light settings): 12 s (12 atoms, 192 k-points) and 14 s (24 atoms, 96 k-points) on 16 vCPUs (AMD EPYC).", "r²SCAN relaxation (12 atoms, 270 k-points, 4 steps): 10 s on 16 vCPUs (AMD EPYC).", "r²SCAN single point with band energies (12 atoms, 320 k-points, bands at 244 k-points): 11 s on 16 vCPUs (AMD EPYC).", "Together these used 24 vCPU-minutes."]}}